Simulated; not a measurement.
{"formula": "Cd3ZnSe4", "space_group": "P-43m", "property": "electric field gradients and quadrupole couplings", "method": {"name": "r²SCAN+rVV10", "program": "dft", "known_error": "In our tests on 74 crystals, 83 quadrupole couplings of various elements lay typically 10% from the measured ones, and within 25% four times in five, though small ones can be far off."}, "notes": ["The gradients are for atoms at rest. Vzz is the tensor's principal value of largest size.", "The remaining notes are on the crystal's structure and ground state.", "The gap in r²SCAN+rVV10 is typically 20 to 30% too narrow, by our tests."], "structure": {"cell": {"a": 5.984}, "sites": [["Cd", "3c", 0, 0.5, 0.5], ["Zn", "1a", 0, 0, 0], ["Se", "4e", 0.2375, 0.2375, 0.2375]], "relaxed_in": "r²SCAN+rVV10", "starting_structure": "a calculated one from the Materials Project"}, "values": {"sites": {"Cd": {"Vzz_1e21_V_per_m2": 3.1, "asymmetry": 0.0, "Vzz_axis": "along ⟨100⟩"}, "Zn": {"Vzz_1e21_V_per_m2": 0.0}, "Se": {"Vzz_1e21_V_per_m2": 3.08, "asymmetry": 0.0}}}, "ground_state": {"method": "r²SCAN+rVV10", "program": "dft", "energy_above_hull_meV_per_atom": 9, "magnetic_order": "none"}, "run_times": {"this_property": ["r²SCAN+rVV10 single point with electric field gradients (8 atoms, 256 k-points): 7 s on 4 vCPUs (AMD EPYC)."]}}